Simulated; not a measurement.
{"material": "amorphous SiO₂/largely crystalline HfO₂ with an oxide layer of 75% Ca and 25% V", "family": "dipole layers between amorphous silica and largely crystalline hafnia", "design": {"dopant": "Ca", "codopant": "V", "share": 25}, "added_cations_1e14_per_cm2": {"Ca": 5.44, "V": 1.81}, "method": "Learned potentials made this structure. NEP89 quenched the two films, and PET-MAD relaxed them, and then, with every mass set to 25 u, melted the middle of the stack at 5000 K, held it at 3200 K for 4.5 ps, cooled it to 1400 K in 9 ps and then to 100 K, and relaxed it. r²SCAN at 500 eV (PAW, Γ point, dipole correction) then relaxed it for up to 12 steps, towards 0.12 eV/Å. Atoms tagged 0 stayed where the potentials put them, and those tagged 2 moved as one body. The undoped stacks' and crystalline oxides' values were calculated beforehand in the DFT code, with the same PAW files. A threshold shift is the vacuum step of a blank, which is the same stack with a layer of HfO₂, less this stack's.", "check_against_measurements": "This method missed its check: for six elements, differences between mean shifts were 0.32 V off, where 0.25 was allowed and predicting no change gives 0.44. That supports a large change's direction, and not its size. The other quantities are unchecked. No measured shift was compared for Ca. No measured shift was compared for V.", "limits": "There is no silicon channel, gate metal or fixed charge, and the layer was put at the interface by hand. The potentials have no explicit long-range electrostatics. PET-MAD's energies favour large dipoles more than r²SCAN's do, so it probably exaggerates differences between layers. The slab's free faces can set its gap. The melt's height is fixed by an assumed volume for each oxide, which the added thickness mostly repeats.", "note": "This is one small glass. Its step scatters from glass to glass by 0.6 to 1.2 V, depending on the layer, so only the mean of many is a prediction. A state's shares are as the DFT code divides it among the atoms, and another division would give other shares.", "zero_of_the_shifts": "The blank only adds HfO₂ to HfO₂, which should shift nothing, yet its vacuum step lies 0.26 ± 0.05 V from that of the stack with no layer, for an unknown cause. So the zero of these shifts is unsure by about that much, and those from the blank were mostly more negative than the measured ones.", "threshold_shift_of_all_cells_V": {"mean": -0.585, "standard_error": 0.078, "cells": 127, "mean_from_the_stack_with_no_layer": -0.326}, "r2SCAN": {"vacuum_step_hafnia_less_silica_eV": -1.026, "slab_gap_eV": 1.592, "highest_filled_state_shares": {"Si": 0.04, "O": 0.94, "Hf": 0.0, "Ca": 0.01, "V": 0.0}, "lowest_empty_state_shares": {"Si": 0.0, "O": 0.25, "Hf": 0.03, "Ca": 0.0, "V": 0.72}, "threshold_shift_V": -0.502, "largest_force_left_eV_per_angstrom": 0.105, "dopants": {"Ca": {"effective_coordination_number": 4.93, "oxygen_bond_angstrom": 2.337, "share_of_its_oxygens_on_Si": 0.58, "share_of_its_oxygens_on_Hf": 0.42}, "V": {"effective_coordination_number": 3.91, "oxygen_bond_angstrom": 1.741, "share_of_its_oxygens_on_Si": 0.11, "share_of_its_oxygens_on_Hf": 0.67}}, "Si_O_Si_bridges": 41, "oxygens_on_one_Si": 14, "O_O_bonds": 0}, "structure_from_the_learned_potentials": {"cell_angstrom": [10.5, 10.5, 29.0], "elements": "Si O O O O O O O O O Si O Si O O Si Si Si O O O O Si O O O O O Si O O Si O O O Si Si O O O O O O O O Si O Si O O Si Si Si O Si Si Si Si O O Si O O Si O O O Si O O Si O O O Hf Hf Hf O O Hf Hf O O O O Hf O O O Hf O O Hf O O O Hf O O Hf Hf Hf O Hf O O O O Hf O Hf O O O Hf Hf O O O O Hf O Hf O Hf O O O O Hf O O O O O O O Hf O O O O Hf Hf O O Ca O O O O O V Ca Ca O V Ca Ca O O Ca O", "tags": "1011111110001011000010010010010011111100010010001011111110001100110001112112111111112222111212121212212112212222211121222121221212221121112112221111111111111111111", "positions_angstrom": [[7.706, 4.292, 12.902], [1.604, 3.578, 8.593], [8.865, 1.623, 9.705], [2.223, 3.363, 11.055], [7.593, 5.764, 12.171], [7.991, 9.634, 9.726], [7.473, 0.533, 11.807], [5.599, 4.856, 10.527], [5.36, 9.881, 10.625], [5.848, 6.997, 8.956], [1.526, 3.075, 7.06], [8.261, 9.441, 5.329], [8.526, 1.773, 11.272], [1.726, 1.472, 6.995], [7.141, 8.432, 11.909], [10.084, 6.702, 10.325], [8.939, 3.014, 5.975], [4.393, 4.19, 7.002], [9.164, 0.213, 7.452], [5.529, 4.785, 5.944], [3.474, 1.163, 10.004], [5.599, 0.946, 6.157], [9.341, 0.075, 5.834], [0.208, 9.804, 13.097], [7.541, 5.536, 7.513], [2.897, 3.779, 6.396], [4.197, 2.252, 12.325], [0.413, 10.182, 5.572], [8.28, 0.438, 8.772], [0.433, 5.233, 10.264], [4.138, 5.215, 8.235], [7.196, 8.347, 5.961], [10.042, 7.103, 11.856], [5.254, 6.714, 12.901], [0.503, 10.157, 10.333], [0.475, 0.27, 11.848], [1.335, 9.077, 9.4], [6.305, 3.958, 13.623], [1.435, 9.415, 7.812], [3.192, 10.084, 5.924], [8.231, 4.339, 5.272], [9.924, 1.503, 12.01], [5.116, 2.912, 7.698], [6.744, 0.899, 8.487], [8.617, 6.702, 9.546], [7.1, 5.345, 5.954], [7.702, 2.66, 6.999], [7.386, 6.855, 8.457], [2.877, 9.098, 9.989], [7.171, 6.848, 5.273], [1.872, 4.536, 9.926], [4.776, 5.758, 9.575], [2.994, 1.946, 11.35], [7.766, 3.087, 11.714], [4.06, 10.182, 9.687], [6.831, 7.041, 12.739], [6.923, 9.696, 10.942], [1.708, 10.411, 6.556], [7.702, 8.119, 7.49], [9.097, 1.572, 5.183], [5.086, 9.989, 15.123], [2.636, 0.91, 17.377], [4.488, 10.1, 8.153], [6.295, 1.896, 7.296], [0.584, 7.676, 9.454], [1.977, 0.895, 12.126], [5.653, 8.899, 5.979], [4.717, 10.113, 6.544], [10.487, 3.394, 6.486], [2.072, 2.479, 15.216], [3.184, 1.755, 16.154], [3.102, 5.651, 10.268], [4.744, 6.039, 23.817], [9.376, 8.551, 19.243], [5.251, 6.038, 17.874], [6.183, 9.542, 22.29], [4.202, 7.012, 14.611], [6.45, 5.95, 20.068], [2.45, 8.021, 15.164], [5.319, 9.574, 18.529], [0.716, 7.936, 19.53], [8.294, 8.862, 16.133], [6.307, 2.79, 20.125], [6.79, 7.567, 17.873], [2.302, 6.041, 23.765], [0.932, 2.541, 22.285], [9.995, 9.54, 23.816], [5.068, 0.792, 21.999], [3.413, 2.389, 19.541], [5.096, 2.726, 18.528], [4.199, 7.672, 18.489], [10.317, 7.791, 22.002], [2.68, 7.89, 17.134], [5.069, 7.79, 22.003], [6.526, 0.027, 14.696], [10.318, 4.292, 22.0], [2.463, 4.416, 15.705], [2.302, 2.541, 23.758], [7.502, 7.504, 14.166], [8.848, 4.289, 23.394], [6.186, 2.54, 22.295], [7.7, 4.226, 19.567], [9.995, 6.04, 23.816], [7.746, 7.526, 19.684], [6.422, 4.304, 17.966], [5.068, 4.289, 22.002], [2.344, 0.788, 21.803], [1.133, 4.001, 18.042], [0.933, 6.041, 22.29], [2.302, 9.544, 23.763], [3.596, 4.288, 23.391], [7.553, 2.543, 23.772], [7.596, 4.286, 21.809], [1.82, 9.188, 18.3], [2.345, 4.235, 19.718], [10.168, 5.39, 17.352], [7.596, 0.796, 21.81], [8.978, 5.903, 19.159], [7.595, 7.79, 21.808], [4.743, 9.54, 23.814], [3.596, 0.789, 23.388], [5.707, 0.935, 17.942], [6.182, 6.039, 22.292], [3.105, 5.33, 14.057], [3.597, 7.789, 23.392], [7.553, 9.544, 23.763], [4.032, 4.8, 18.933], [2.346, 4.292, 21.804], [0.834, 9.82, 20.31], [8.847, 7.79, 23.392], [9.996, 2.539, 23.814], [10.317, 0.79, 21.998], [0.972, 6.922, 17.723], [8.652, 6.215, 16.281], [4.744, 2.538, 23.817], [1.053, 2.532, 20.115], [4.486, 9.012, 13.96], [2.288, 0.558, 19.409], [7.553, 6.042, 23.765], [3.927, 10.112, 19.735], [1.228, 6.002, 20.181], [2.345, 7.79, 21.808], [0.933, 9.541, 22.289], [8.848, 0.79, 23.393], [5.773, 6.626, 15.846], [9.008, 2.588, 19.987], [8.84, 0.235, 19.95], [4.038, 0.801, 15.09], [9.064, 4.221, 13.695], [6.738, 9.359, 19.962], [4.021, 3.09, 16.637], [4.738, 9.186, 16.502], [7.528, 7.421, 16.041], [4.444, 4.542, 12.313], [0.125, 5.607, 13.335], [3.517, 5.994, 16.577], [10.248, 2.652, 18.786], [2.308, 9.942, 13.975], [6.003, 1.813, 13.401], [0.665, 5.159, 15.601], [9.112, 3.7, 17.828], [8.488, 9.538, 13.879], [10.308, 1.115, 18.24]]}, "structure_after_r2SCAN": {"cell_angstrom": [10.5, 10.5, 29.0], "elements": "Si O O O O O O O O O Si O Si O O Si Si Si O O O O Si O O O O O Si O O Si O O O Si Si O O O O O O O O Si O Si O O Si Si Si O Si Si Si Si O O Si O O Si O O O Si O O Si O O O Hf Hf Hf O O Hf Hf O O O O Hf O O O Hf O O Hf O O O Hf O O Hf Hf Hf O Hf O O O O Hf O Hf O O O Hf Hf O O O O Hf O Hf O Hf O O O O Hf O O O O O O O Hf O O O O Hf Hf O O Ca O O O O O V Ca Ca O V Ca Ca O O Ca O", "tags": "1011111110001011000010010010010011111100010010001011111110001100110001112112111111112222111212121212212112212222211121222121221212221121112112221111111111111111111", "positions_angstrom": [[7.82, 4.276, 12.997], [1.604, 3.578, 8.593], [8.899, 1.597, 9.736], [2.223, 3.355, 11.013], [7.759, 5.756, 12.26], [8.01, 9.632, 9.722], [7.374, 0.575, 11.75], [5.593, 4.946, 10.593], [5.377, 9.734, 10.617], [5.848, 6.997, 8.956], [1.526, 3.075, 7.06], [8.261, 9.441, 5.329], [8.554, 1.705, 11.305], [1.726, 1.472, 6.995], [7.308, 8.483, 11.961], [10.09, 6.685, 10.33], [8.939, 3.014, 5.975], [4.393, 4.19, 7.002], [9.164, 0.213, 7.452], [5.529, 4.785, 5.944], [3.548, 1.117, 10.082], [5.599, 0.946, 6.157], [9.341, 0.075, 5.834], [0.478, 9.701, 13.196], [7.541, 5.536, 7.513], [2.897, 3.779, 6.396], [4.199, 2.349, 12.359], [0.413, 10.182, 5.572], [8.28, 0.438, 8.772], [0.41, 5.231, 10.175], [4.138, 5.215, 8.235], [7.196, 8.347, 5.961], [10.076, 7.095, 11.858], [5.546, 6.842, 13.091], [0.579, 10.111, 10.384], [0.588, 0.155, 11.914], [1.361, 9.041, 9.395], [6.372, 3.973, 13.63], [1.435, 9.415, 7.812], [3.192, 10.084, 5.924], [8.231, 4.339, 5.272], [9.838, 1.193, 12.137], [5.116, 2.912, 7.698], [6.744, 0.899, 8.487], [8.606, 6.712, 9.559], [7.1, 5.345, 5.954], [7.702, 2.66, 6.999], [7.386, 6.855, 8.457], [2.906, 9.043, 9.966], [7.171, 6.848, 5.273], [1.859, 4.549, 9.923], [4.754, 5.777, 9.584], [3.025, 1.984, 11.364], [7.949, 3.07, 11.819], [4.088, 10.132, 9.697], [7.114, 7.102, 12.828], [6.947, 9.671, 10.94], [1.708, 10.411, 6.556], [7.702, 8.119, 7.49], [9.097, 1.572, 5.183], [5.345, 10.216, 15.256], [3.042, 1.218, 17.581], [4.488, 10.1, 8.153], [6.295, 1.896, 7.296], [0.58, 7.664, 9.442], [2.001, 0.955, 12.171], [5.653, 8.899, 5.979], [4.717, 10.113, 6.544], [10.487, 3.394, 6.486], [2.396, 2.766, 15.443], [3.55, 2.041, 16.325], [3.091, 5.671, 10.252], [5.222, 6.364, 23.988], [9.825, 8.865, 19.431], [5.678, 6.326, 18.015], [6.661, 9.867, 22.462], [4.496, 7.218, 14.765], [6.919, 6.261, 20.246], [2.776, 8.274, 15.377], [5.737, 9.896, 18.698], [1.173, 8.255, 19.724], [8.627, 9.117, 16.078], [6.766, 3.097, 20.273], [7.285, 7.823, 17.974], [2.78, 6.366, 23.937], [1.411, 2.866, 22.456], [10.473, 9.866, 23.988], [5.546, 1.117, 22.17], [3.88, 2.709, 19.721], [5.537, 3.034, 18.666], [4.691, 7.965, 18.662], [10.795, 8.116, 22.174], [3.131, 8.2, 17.324], [5.547, 8.115, 22.175], [6.776, 0.22, 14.78], [10.796, 4.617, 22.172], [2.76, 4.697, 15.916], [2.78, 2.866, 23.93], [7.973, 7.553, 14.178], [9.327, 4.614, 23.565], [6.664, 2.866, 22.466], [8.138, 4.54, 19.74], [10.473, 6.365, 23.988], [8.181, 7.848, 19.83], [6.87, 4.615, 18.119], [5.546, 4.614, 22.174], [2.822, 1.113, 21.974], [1.594, 4.348, 18.189], [1.412, 6.367, 22.462], [2.781, 9.869, 23.935], [4.074, 4.613, 23.562], [8.031, 2.868, 23.944], [8.074, 4.611, 21.981], [2.311, 9.484, 18.524], [2.804, 4.55, 19.888], [10.593, 5.726, 17.564], [8.074, 1.121, 21.981], [9.414, 6.224, 19.319], [8.073, 8.115, 21.98], [5.222, 9.865, 23.986], [4.074, 1.114, 23.56], [6.111, 1.236, 18.066], [6.661, 6.364, 22.464], [3.449, 5.55, 14.275], [4.076, 8.114, 23.563], [8.031, 9.869, 23.935], [4.484, 5.102, 19.088], [2.824, 4.617, 21.976], [1.27, 10.161, 20.482], [9.326, 8.115, 23.564], [10.475, 2.864, 23.985], [10.795, 1.115, 22.17], [1.391, 7.253, 17.916], [9.107, 6.502, 16.374], [5.222, 2.863, 23.988], [1.514, 2.854, 20.269], [4.731, 9.242, 14.096], [2.752, 0.881, 19.603], [8.031, 6.367, 23.937], [4.392, 10.43, 19.934], [1.691, 6.314, 20.35], [2.824, 8.115, 21.98], [1.411, 9.866, 22.46], [9.327, 1.115, 23.564], [6.164, 6.96, 15.953], [9.484, 2.917, 20.194], [9.338, 0.548, 20.144], [4.312, 1.044, 15.22], [9.109, 4.246, 13.896], [7.182, 9.67, 20.096], [4.41, 3.362, 16.796], [5.035, 9.477, 16.675], [7.91, 7.653, 16.13], [4.511, 4.663, 12.43], [-0.353, 6.118, 13.856], [3.926, 6.273, 16.751], [10.685, 2.973, 18.959], [2.522, 10.137, 14.122], [6.038, 1.858, 13.37], [0.968, 5.458, 15.764], [9.555, 4.007, 18.014], [8.678, 9.775, 13.852], [10.727, 1.441, 18.403]]}, "run_times": ["melt and quench of 2 cells with the learned potential PET-MAD, 64 runs (163 atoms): 2,409 to 5,309 s each on 4 vCPUs (AMD EPYC, Intel Xeon).", "r²SCAN relaxation, 127 runs (163 atoms): 123 to 1,104 s each on 16 vCPUs (AMD EPYC, Intel Xeon).", "HSE06 single point, 4 runs (163 atoms): 705 to 958 s each on 16 vCPUs (AMD EPYC, Intel Xeon)."]}